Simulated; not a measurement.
{"material": "amorphous SiO₂/largely crystalline HfO₂ with an oxide layer of 75% B and 25% Pm", "family": "dipole layers between amorphous silica and largely crystalline hafnia", "design": {"dopant": "B", "codopant": "Pm", "share": 25}, "added_cations_1e14_per_cm2": {"B": 5.44, "Pm": 1.81}, "method": "Learned potentials made this structure. NEP89 quenched the two films, and PET-MAD relaxed them, and then, with every mass set to 25 u, melted the middle of the stack at 5000 K, held it at 3200 K for 4.5 ps, cooled it to 1400 K in 9 ps and then to 100 K, and relaxed it. r²SCAN in our DFT code at 500 eV (PAW, Γ point, dipole correction) then relaxed it for up to 12 steps, towards 0.12 eV/Å. Atoms tagged 0 stayed where the potentials put them, and those tagged 2 moved as one body. The undoped stacks' and crystalline oxides' values were calculated beforehand in our DFT code, with the same PAW files. A threshold shift is the vacuum step of a blank, which is the same stack with a layer of HfO₂, less this stack's. The learned potential is poor for open 4f shells, so it melted La in place of Pm, and only the DFT relaxation tells the two apart. There Pm is trivalent, with its 4f electrons held in the core, so their levels are left out of the gap.", "check_against_measurements": "This method missed its check: for six elements, differences between mean shifts were 0.32 V off, where 0.25 was allowed and predicting no change gives 0.44. That supports a large change's direction, and not its size. The other quantities are unchecked. No measured shift was compared for B. No measured shift was compared for Pm.", "limits": "There is no silicon channel, gate metal or fixed charge, and the layer was put at the interface by hand. The potentials have no explicit long-range electrostatics. PET-MAD's energies favour large dipoles more than r²SCAN's do, so it probably exaggerates differences between layers. The slab's free faces can set its gap. The melt's height is fixed by an assumed volume for each oxide, which the added thickness mostly repeats.", "note": "This is one small glass. Its step scatters from glass to glass by 0.6 to 1.2 V, depending on the layer, so only the mean of many is a prediction. A state's shares are as our DFT code divides it among the atoms, and another division would give other shares.", "caution": "Some of these results are doubtful; see the notes after them.", "zero_of_the_shifts": "The blank only adds HfO₂ to HfO₂, which should shift nothing, yet its vacuum step lies 0.26 ± 0.05 V from that of the stack with no layer, for an unknown cause. So the zero of these shifts is unsure by about that much, and those from the blank were mostly more negative than the measured ones.", "threshold_shift_of_all_cells_V": {"mean": -0.311, "standard_error": 0.077, "cells": 128, "mean_from_the_stack_with_no_layer": -0.047}, "r2SCAN": {"vacuum_step_hafnia_less_silica_eV": -1.095, "slab_gap_eV": 4.235, "highest_filled_state_shares": {"O": 0.93, "Si": 0.0, "Hf": 0.06, "Pm": 0.0, "B": 0.0}, "lowest_empty_state_shares": {"O": 0.39, "Si": 0.0, "Hf": 0.61, "Pm": 0.0, "B": 0.0}, "threshold_shift_V": 0.548, "largest_force_left_eV_per_angstrom": 0.047, "dopants": {"B": {"effective_coordination_number": 2.95, "oxygen_bond_angstrom": 1.377, "share_of_its_oxygens_on_Si": 0.5, "share_of_its_oxygens_on_Hf": 0.38}, "Pm": {"effective_coordination_number": 4.29, "oxygen_bond_angstrom": 2.323, "share_of_its_oxygens_on_Si": 0.7, "share_of_its_oxygens_on_Hf": 0.6}}, "Si_O_Si_bridges": 42, "oxygens_on_one_Si": 13, "O_O_bonds": 0}, "structure_from_the_learned_potentials": {"cell_angstrom": [10.5, 10.5, 29.0], "elements": "O O Si Si O O O O O Si O O O Si Si Si O O Si O Si O O Si O Si O Si O O O O O O O Si Si O Si O Si Si Si O O O Si Si O Si O O O O Si O O Si O O O O O O Si O O O O O Si O Hf O O O O Hf Hf Hf O O O O O Hf O Hf O Hf O O O O Hf Hf O O Hf O O O Hf Hf Hf O O O O Hf O O Hf O O Hf Hf O O O O O O O O Hf O Hf O O O O Hf O O O Hf Hf O Hf O O Hf O Pm B O B O O B B O B O O O O O Pm O B O O", "tags": "01011100010100111110101100111011011000000010000101000001101110110101001122121222111121212111222212121112122211222112112212211112111212212221121211111111111111111111", "positions_angstrom": [[4.548, 9.423, 6.395], [9.864, 3.432, 9.48], [1.286, 8.733, 9.004], [0.493, 2.34, 9.932], [3.897, 10.335, 13.002], [5.113, 6.817, 11.104], [8.358, 1.677, 8.565], [8.595, 7.397, 7.858], [8.01, 4.345, 7.67], [4.303, 5.631, 10.268], [7.079, 8.586, 5.905], [10.488, 1.229, 10.983], [4.397, 6.359, 8.782], [4.321, 5.8, 7.285], [5.462, 5.885, 14.419], [2.536, 10.034, 13.873], [8.73, 8.342, 10.286], [2.918, 7.464, 16.32], [9.238, 5.412, 11.413], [0.946, 1.65, 8.547], [9.344, 7.264, 9.276], [2.76, 8.645, 8.317], [6.029, 1.581, 9.812], [1.76, 4.511, 11.567], [8.089, 6.135, 5.679], [7.242, 4.876, 6.326], [8.359, 4.175, 11.995], [4.533, 2.26, 9.868], [1.653, 6.169, 14.767], [6.336, 0.711, 5.423], [6.36, 0.533, 14.709], [2.102, 4.072, 13.097], [6.229, 2.314, 7.463], [3.96, 5.59, 13.938], [6.498, 5.28, 13.348], [0.662, 1.818, 6.936], [0.393, 9.435, 6.329], [3.767, 2.085, 8.397], [6.037, 2.273, 5.865], [2.039, 2.406, 6.361], [8.977, 3.139, 8.134], [6.831, 1.205, 8.463], [0.395, 10.278, 11.596], [0.237, 0.528, 6.03], [6.647, 10.227, 7.842], [4.456, 2.57, 5.724], [3.451, 2.866, 6.98], [8.386, 8.38, 11.958], [1.895, 8.942, 5.888], [2.62, 4.822, 14.441], [9.952, 2.892, 6.851], [6.951, 3.549, 5.354], [3.434, 4.455, 7.262], [9.718, 8.455, 5.736], [8.378, 7.651, 6.271], [4.661, 3.936, 10.205], [1.697, 3.199, 10.616], [3.227, 8.516, 6.743], [9.6, 9.519, 12.178], [0.31, 5.197, 11.697], [1.367, 0.012, 12.875], [3.613, 6.975, 6.415], [8.786, 4.701, 14.536], [2.82, 5.566, 10.941], [6.135, 9.835, 6.345], [8.94, 5.811, 9.894], [0.512, 7.299, 9.181], [8.939, 6.782, 12.319], [0.296, 9.447, 7.942], [5.799, 5.492, 6.719], [7.688, 4.166, 13.494], [1.266, 9.488, 10.443], [1.526, 0.207, 22.117], [5.36, 8.962, 21.638], [8.01, 7.43, 16.135], [0.157, 0.211, 23.59], [1.082, 7.383, 19.91], [9.363, 1.957, 23.217], [1.525, 7.208, 22.116], [9.363, 8.956, 23.22], [4.334, 4.902, 17.641], [4.149, 2.073, 17.797], [1.265, 0.286, 20.024], [9.968, 0.587, 17.915], [5.406, 7.21, 23.596], [7.81, 7.161, 18.112], [8.217, 0.207, 23.645], [5.275, 5.328, 19.582], [2.638, 1.957, 21.833], [0.13, 5.255, 19.459], [1.424, 3.585, 19.968], [0.009, 0.072, 15.375], [0.158, 7.21, 23.59], [8.217, 3.708, 23.644], [4.11, 8.956, 23.221], [6.774, 7.208, 22.122], [2.221, 8.44, 14.227], [0.11, 5.463, 21.633], [1.229, 0.281, 16.898], [7.886, 1.958, 21.834], [1.04, 8.971, 17.782], [6.22, 0.151, 19.878], [7.898, 0.114, 18.325], [1.525, 3.708, 22.116], [5.227, 8.814, 19.433], [8.217, 7.207, 23.647], [5.406, 0.209, 23.594], [7.886, 5.458, 21.833], [8.311, 10.161, 16.235], [5.516, 2.113, 19.391], [7.888, 8.957, 21.834], [5.406, 3.709, 23.596], [4.11, 5.457, 23.222], [6.48, 5.578, 17.82], [9.495, 3.645, 19.248], [4.11, 1.956, 23.223], [6.915, 8.896, 15.252], [6.596, 7.128, 19.918], [0.111, 8.962, 21.633], [5.36, 5.462, 21.639], [6.813, 1.742, 17.893], [0.157, 3.709, 23.588], [2.965, 3.708, 23.644], [9.484, 6.208, 18.18], [8.717, 8.729, 18.914], [10.455, 1.943, 19.493], [6.57, 3.728, 19.993], [6.775, 0.206, 22.122], [3.568, 9.278, 18.576], [1.747, 5.451, 18.188], [3.926, 1.161, 10.987], [2.965, 0.207, 23.645], [2.481, 7.529, 18.294], [0.11, 1.962, 21.631], [2.639, 8.958, 21.83], [9.02, 0.474, 20.032], [9.362, 5.457, 23.218], [6.774, 3.708, 22.122], [5.359, 1.963, 21.638], [2.709, 3.624, 18.27], [6.418, 8.946, 17.729], [2.964, 7.207, 23.643], [0.001, 9.292, 19.575], [2.638, 5.458, 21.832], [4.579, 2.053, 15.641], [4.179, 10.426, 11.623], [5.694, 4.829, 15.686], [2.346, 7.398, 15.124], [8.116, 8.545, 13.77], [6.733, 8.47, 11.744], [5.492, 8.166, 11.28], [9.181, 0.308, 15.369], [2.862, 3.741, 15.611], [5.498, 5.116, 16.996], [8.663, 1.218, 14.473], [4.059, 6.981, 19.476], [2.72, 0.352, 15.3], [5.602, 7.436, 14.798], [1.433, 2.096, 17.792], [9.606, 6.737, 14.679], [4.045, 3.67, 19.787], [7.323, 1.453, 14.349], [6.931, 2.724, 13.906], [4.634, 9.262, 11.024]]}, "structure_after_r2SCAN": {"cell_angstrom": [10.5, 10.5, 29.0], "elements": "O O Si Si O O O O O Si O O O Si Si Si O O Si O Si O O Si O Si O Si O O O O O O O Si Si O Si O Si Si Si O O O Si Si O Si O O O O Si O O Si O O O O O O Si O O O O O Si O Hf O O O O Hf Hf Hf O O O O O Hf O Hf O Hf O O O O Hf Hf O O Hf O O O Hf Hf Hf O O O O Hf O O Hf O O Hf Hf O O O O O O O O Hf O Hf O O O O Hf O O O Hf Hf O Hf O O Hf O Pm B O B O O B B O B O O O O O Pm O B O O", "tags": "01011100010100111110101100111011011000000010000101000001101110110101001122121222111121212111222212121112122211222112112212211112111212212221121211111111111111111111", "positions_angstrom": [[4.548, 9.423, 6.395], [9.871, 3.46, 9.463], [1.286, 8.733, 9.004], [0.489, 2.363, 9.917], [4.026, 10.287, 12.856], [5.121, 6.855, 11.07], [8.358, 1.677, 8.565], [8.595, 7.397, 7.858], [8.01, 4.345, 7.67], [4.322, 5.653, 10.261], [7.079, 8.586, 5.905], [10.434, 1.244, 10.924], [4.397, 6.359, 8.782], [4.321, 5.8, 7.285], [5.506, 6.061, 14.232], [2.64, 10.184, 13.7], [8.777, 8.407, 10.249], [3.073, 7.65, 16.068], [9.252, 5.44, 11.371], [0.946, 1.65, 8.547], [9.351, 7.29, 9.266], [2.76, 8.645, 8.317], [6.049, 1.615, 9.81], [1.768, 4.545, 11.525], [8.089, 6.135, 5.679], [7.242, 4.876, 6.326], [8.377, 4.198, 11.937], [4.551, 2.291, 9.846], [1.647, 6.365, 14.628], [6.336, 0.711, 5.423], [6.386, 0.684, 14.611], [2.156, 4.179, 13.064], [6.229, 2.314, 7.463], [3.969, 5.838, 13.808], [6.458, 5.382, 13.122], [0.662, 1.818, 6.936], [0.393, 9.435, 6.329], [3.767, 2.085, 8.397], [6.037, 2.273, 5.865], [2.039, 2.406, 6.361], [8.977, 3.139, 8.134], [6.831, 1.205, 8.463], [0.454, 10.336, 11.536], [0.237, 0.528, 6.03], [6.647, 10.227, 7.842], [4.456, 2.57, 5.724], [3.451, 2.866, 6.98], [8.433, 8.437, 11.919], [1.895, 8.942, 5.888], [2.661, 5.041, 14.345], [9.952, 2.892, 6.851], [6.951, 3.549, 5.354], [3.434, 4.455, 7.262], [9.718, 8.455, 5.736], [8.378, 7.651, 6.271], [4.677, 3.955, 10.2], [1.696, 3.202, 10.622], [3.227, 8.516, 6.743], [9.733, 9.504, 12.146], [0.321, 5.226, 11.65], [1.495, 0.218, 12.716], [3.613, 6.975, 6.415], [8.714, 4.863, 14.453], [2.824, 5.593, 10.892], [6.135, 9.835, 6.345], [8.919, 5.842, 9.865], [0.512, 7.299, 9.181], [8.971, 6.818, 12.263], [0.296, 9.447, 7.942], [5.799, 5.492, 6.719], [7.652, 4.298, 13.402], [1.325, 9.526, 10.407], [1.783, 0.51, 21.844], [5.618, 9.264, 21.365], [8.215, 7.652, 15.971], [0.415, 0.514, 23.317], [1.331, 7.673, 19.648], [9.62, 2.26, 22.944], [1.782, 7.51, 21.843], [9.62, 9.259, 22.947], [4.465, 5.363, 17.404], [4.497, 2.446, 17.431], [1.522, 0.565, 19.746], [10.173, 0.898, 17.646], [5.663, 7.513, 23.323], [8.051, 7.387, 17.927], [8.475, 0.51, 23.372], [5.474, 5.629, 19.325], [2.895, 2.26, 21.56], [0.389, 5.519, 19.214], [1.692, 3.871, 19.688], [0.143, 0.453, 15.1], [0.416, 7.513, 23.318], [8.475, 4.011, 23.371], [4.368, 9.259, 22.948], [7.032, 7.51, 21.849], [2.197, 8.634, 14.073], [0.368, 5.766, 21.36], [1.374, 0.569, 16.632], [8.143, 2.261, 21.561], [1.272, 9.254, 17.518], [6.462, 0.437, 19.596], [8.149, 0.386, 18.076], [1.783, 4.011, 21.843], [5.45, 9.108, 19.173], [8.474, 7.51, 23.374], [5.664, 0.512, 23.322], [8.144, 5.761, 21.56], [8.498, 10.386, 15.992], [5.81, 2.433, 19.093], [8.146, 9.26, 21.561], [5.664, 4.012, 23.323], [4.367, 5.76, 22.949], [6.673, 5.841, 17.541], [9.745, 3.922, 19.022], [4.368, 2.259, 22.95], [7.013, 9.068, 15.181], [6.826, 7.424, 19.665], [0.368, 9.265, 21.36], [5.617, 5.765, 21.366], [7.17, 2.061, 17.696], [0.415, 4.012, 23.316], [3.222, 4.011, 23.371], [9.707, 6.445, 17.963], [8.962, 8.997, 18.634], [10.718, 2.237, 19.232], [6.812, 4.059, 19.726], [7.032, 0.509, 21.85], [3.825, 9.556, 18.258], [1.947, 5.737, 17.91], [3.939, 1.181, 10.93], [3.223, 0.51, 23.372], [2.717, 7.808, 18.048], [0.368, 2.265, 21.358], [2.896, 9.261, 21.557], [9.29, 0.738, 19.781], [9.619, 5.76, 22.945], [7.031, 4.011, 21.849], [5.616, 2.266, 21.365], [2.944, 3.921, 17.934], [6.617, 9.186, 17.441], [3.222, 7.51, 23.37], [0.237, 9.577, 19.322], [2.895, 5.761, 21.559], [4.656, 2.277, 15.299], [4.256, 10.428, 11.481], [5.779, 4.984, 15.473], [2.387, 7.588, 14.942], [8.172, 8.638, 13.651], [6.778, 8.49, 11.654], [5.545, 8.198, 11.178], [9.302, 0.559, 15.092], [2.974, 4.0, 15.531], [5.646, 5.406, 16.76], [8.673, 1.392, 14.176], [4.276, 7.307, 19.282], [2.895, 0.586, 15.062], [5.737, 7.58, 14.672], [1.702, 2.348, 17.535], [9.639, 6.829, 14.509], [4.299, 3.953, 19.46], [7.328, 1.596, 14.2], [6.856, 2.873, 13.834], [4.726, 9.304, 10.841]]}, "notes_on_the_results": {"known_limit": "Where our DFT code holds a lanthanide's 4f shell in the core, it uses pslibrary's PAW files with an added f projector. That projector was set by agreement with VASP, so a repeat in VASP isn't wholly independent. "}, "run_times": ["melt and quench of 2 cells with the learned potential PET-MAD, 64 runs (164 atoms): 3,337 to 7,454 s each on 4 vCPUs (AMD EPYC).", "r²SCAN relaxation in our DFT code, 128 runs (164 atoms): 127 to 736 s each on 16 vCPUs (AMD EPYC, Intel Xeon).", "HSE06 single point in our DFT code, 4 runs (164 atoms): 388 to 731 s each on 16 vCPUs (AMD EPYC, Intel Xeon)."]}